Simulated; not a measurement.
{"formula": "Pb6(BAs4O16)(AsO4)", "space_group": "P-4", "property": "electric field gradients and quadrupole couplings", "method": {"name": "r²SCAN", "program": "dft", "known_error": "In our tests on 74 crystals, 83 quadrupole couplings of various elements lay typically 10% from the measured ones, and within 25% four times in five, though small ones can be far off."}, "notes": ["The gradients are for atoms at rest. Vzz is the tensor's principal value of largest size. A coupling is the size of eQVzz/h, for the isotope's tabulated quadrupole moment Q (Stone, IAEA, INDC(NDS)-0833, 2021). A site's number counts its element's sites in the structure's order.", "Spin–orbit coupling is left out, which can move the gradients at and beside Pb. In our tests it moved some heavy elements' by next to nothing, and Bi's in Bi₂Se₃ by over half.", "We haven't compared a gradient at Pb1 and Pb2 with measurement, so the known error doesn't cover it.", "The remaining notes are on the crystal's structure and ground state.", "The gap in r²SCAN is typically 20 to 30% too narrow, by our tests.", "With spin–orbit coupling a gap in r²SCAN is usually too narrow, so it needn't be nearer the real one than the gap without."], "caution": "The crystal's structure or ground state is in some doubt; see the notes after the results.", "values": {"sites": {"Pb1": {"Vzz_1e21_V_per_m2": 20.8, "asymmetry": 0.08}, "Pb2": {"Vzz_1e21_V_per_m2": -12.6, "asymmetry": 0.7}, "B": {"Vzz_1e21_V_per_m2": 0.0}, "As1": {"Vzz_1e21_V_per_m2": -0.4, "asymmetry": 0.0, "Vzz_axis": "along c", "isotope": "75As", "quadrupole_coupling_size_MHz": 2.98, "highest_NQR_line_MHz": 1.49}, "As2": {"Vzz_1e21_V_per_m2": 9.68, "asymmetry": 0.44, "Vzz_axis": "towards a neighbouring O", "isotope": "75As", "quadrupole_coupling_size_MHz": 72.8, "highest_NQR_line_MHz": 37.5}, "O1": {"Vzz_1e21_V_per_m2": 12.8, "asymmetry": 0.17, "isotope": "17O", "quadrupole_coupling_size_MHz": 7.95, "highest_NQR_line_MHz": 2.37}, "O2": {"Vzz_1e21_V_per_m2": 12.7, "asymmetry": 0.44, "isotope": "17O", "quadrupole_coupling_size_MHz": 7.86, "highest_NQR_line_MHz": 2.28}, "O3": {"Vzz_1e21_V_per_m2": 12.3, "asymmetry": 0.53, "isotope": "17O", "quadrupole_coupling_size_MHz": 7.63, "highest_NQR_line_MHz": 2.18}, "O4": {"Vzz_1e21_V_per_m2": 12.2, "asymmetry": 0.3, "isotope": "17O", "quadrupole_coupling_size_MHz": 7.58, "highest_NQR_line_MHz": 2.23}, "O5": {"Vzz_1e21_V_per_m2": 12.1, "asymmetry": 0.16, "isotope": "17O", "quadrupole_coupling_size_MHz": 7.49, "highest_NQR_line_MHz": 2.24}}}, "structure": {"cell": {"a": 7.226, "c": 9.739}, "sites": [["Pb", "2g", 0, 0.5, 0.5313], ["Pb", "4h", 0.3353, 0.277, 0.8242], ["B", "1a", 0, 0, 0], ["As", "1d", 0.5, 0.5, 0.5], ["As", "4h", 0.226, 0.1975, 0.1979], ["O", "4h", 0.1397, 0.3572, 0.303], ["O", "4h", -0.005, 0.7186, 0.7276], ["O", "4h", 0.0457, 0.1647, 0.0811], ["O", "4h", 0.4187, 0.6735, 0.3999], ["O", "4h", 0.3998, 0.2931, 0.1051]], "relaxed_in": "r²SCAN", "starting_structure": "a calculated one from the Materials Project"}, "ground_state": {"method": "r²SCAN", "program": "dft", "energy_above_hull_meV_per_atom": 0, "magnetic_order": "none"}, "notes_on_the_results": {"notes": ["By Löwdin's projections, As1's p orbital along the axis of Vzz holds 0.67 electrons, and the two across it 0.67 each on average; As2's p orbital along the axis of Vzz holds 0.67 electrons, and the two across it 0.67 each on average. These counts move charge from anions to cations, so they compare only between sites with like neighbours, and to about 0.03 electron. In our tests an imbalance of under 0.2 electron followed the gradient poorly.", "At B, Vzz is under 0.005 in size, and is counted as zero.", "The remaining notes are on the crystal's structure and ground state.", "The crystal's relaxation moved far from the starting structure.", "The ground state's band edges weren't searched for again with spin–orbit coupling, so its gap with that may be too wide."]}, "run_times": {"this_property": ["r²SCAN single point with electric field gradients (32 atoms, 72 k-points): 18 s on 16 vCPUs (AMD EPYC).", "r²SCAN single point (32 atoms, 72 k-points): 30 s on 16 vCPUs (AMD EPYC).", "Together these used 13 vCPU-minutes."]}}